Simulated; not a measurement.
{"formula": "Na2UI6", "space_group": "R-3", "property": "magnetic ordering temperature, exchange couplings and magnons", "method": {"name": "r²SCAN+rVV10 fit to collinear orders' energies, with a classical Monte Carlo", "program": "The DFT code and UppASD 6.0.2", "known_error": "Our tests had too few crystals with such spins to give its error."}, "notes": ["These values belong to the calculated collinear order, which may well not be the real one, and another order would have others.", "The couplings are from the energies of collinear orders, with the relaxed crystal held. 10 runs were made, in cells of up to 36 atoms. The k-meshes have 16 to 32 points. The order's distortion, which is averaged out of the structure, is left out of these runs too. It lowers the calculated order, so the model can understate that order's stability and its ordering temperature.", "The Curie–Weiss temperature is much rougher than an ordering temperature, and can have the wrong sign where couplings compete.", "With the same couplings, quantum spins S would have mean-field and Curie–Weiss temperatures (S + 1)/S times as large as these classical ones.", "The remaining notes are on the crystal's structure and ground state.", "A partly filled 5f shell has several states in r²SCAN, and a calculation can end in one that is up to 0.1 eV per atom above the lowest, with another gap and another ranking of the magnetic orders.", "The ground state's moments on uranium are the spins alone, without the orbital moments that spin–orbit coupling brings. The real moments on uranium, and their order, may be quite different, or they may vanish.", "r²SCAN puts the filled 5f levels of uranium too high and the empty ones too low, so the real gap may be much wider than r²SCAN's, as it was by 1.5 to 2 eV in our tests of three dioxides.", "With spin–orbit coupling a gap in r²SCAN+rVV10 is usually too narrow, so it needn't be nearer the real one than the gap without.", "r²SCAN+rVV10 can choose the wrong magnetic order, or give one to a crystal that really has none."], "caution": "Some of these results are doubtful; see the notes after them.", "values": {"neel_temperature_K": null}, "structure": {"cell": {"a": 7.714, "c": 20.765}, "sites": [["Na", "6c", 0, 0, 0.3311], ["U", "3a", 0, 0, 0], ["I", "18f", 0.005, 0.3201, 0.0853]], "relaxed_in": "r²SCAN+rVV10", "starting_structure": "a calculated one from the Materials Project"}, "ground_state": {"method": "r²SCAN+rVV10", "program": "dft", "energy_above_hull_meV_per_atom": 0, "magnetic_order": "antiferromagnetic", "kind_of_order_is_decided_in_this_method": false}, "notes_on_the_results": {"notes": ["Because of the f moments of U, none of the figures below is given as a value.", "They are fitted to E = −Σ J e·e over pairs of unit vectors, so a positive J favours parallel spins. There are 2 couplings, out to 8.2 Å, which take in those of longer bonds. The fit misses the energies by 0.01 meV per spin, where those energies span 0.39 meV per spin. The spins are U 2.0 μB, by the orders' net moments. Spin–orbit coupling is left out, and the functional describes the f moments of U badly, so what follows may be far from the truth.", "The chief couplings in meV, each with the first atom's number of such neighbours and how their spins lie: U–U −0.06 (6 at 7.71 Å, 67% opposed), +0.04 (6 at 8.23 Å, 33% opposed).", "All of one atom's couplings add up to: U +0.20 meV. In such a sum each counts as positive where it favours this order. In the model, parallel spins lie 0.14 meV per spin above this order, with the structure held.", "Cooled in UppASD, the model ends in a spiral or canted state, under 0.01 meV per spin below this order. That gain is only 1.9% of the cooled state's energy. In that state the U–U pairs at 7.71 Å that are parallel in this order have a mean cosine of +0.50, and the U–U pairs at 7.71 Å that are opposed in this order have a mean cosine of −0.87. That is so near to this order that it counts as the same.", "In a classical Monte Carlo (UppASD) it orders at 0.25 K, against 0.77 K in mean field. In one direction the order has next to no stiffness, so the Monte Carlo's figure depends much on the shape of the sample that was simulated, and isn't given as a value. The Curie–Weiss temperature is −0.34 K for these classical spins.", "Since this order isn't stable in the model, it has no magnons.", "The remaining notes are on the crystal's structure and ground state.", "The magnetic order is undecided, since the states that were compared may fill their orbitals differently.", "In its magnetic order, a distortion strains the crystal by up to 0.4% and shifts atoms by up to 0.01 Å, which is averaged out in the structure that is given.", "The ground state's band edges weren't searched for again with spin–orbit coupling, so its gap with that may be too wide."]}, "run_times": {"this_property": ["r²SCAN+rVV10 single point, 10 runs (spin-polarised): from 18 s (18 atoms, 32 k-points) to 73 s (36 atoms, 18 k-points) on 16 vCPUs (Intel Xeon), summing to 6.5 min.", "UppASD, classical Heisenberg Monte Carlo temperature scan with the model's ground state (2 spins and 12 couplings per cell, supercells of some thousands of spins): 28 s on 16 vCPUs (AMD EPYC).", "Together these used 1.9 vCPU-hours."]}}